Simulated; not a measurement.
{"formula": "Li2TiTaIr2Ga2", "space_group": "P-4m2", "property": "optical response and colour of a metal", "method": {"name": "r²SCAN", "program": "dft", "known_error": "In our tests on 21 metals, its reflectance near 633 nm missed the measured one by 4 percentage points in the median, but by 19 to 28 in copper, TiN and AuAl₂, and in an earlier test by 38 in VN."}, "notes": ["The spectrum is that of independent particles, without local fields or spin–orbit coupling. The free electrons' damping isn't calculated, but taken as 0.1 eV. The transitions between bands are smeared by 0.1 eV, and their lifetimes, which would smooth peaks and dips, are left out.", "A reflectance is a flat surface's at normal incidence, and the colour is that of its mirror reflection in daylight. They and ε are means over polarisations. The film is free-standing and has that mean ε, and the sunlight is AM1.5G. The sphere is far smaller than the wavelength, and a value for a range is a mean over photon energy.", "The lowest plasmon is taken as the first energy at which ε₁ rises through zero with an ε₂ under 2, or under 5 if that zero is sharp. The strongest peak of energy loss can lie far higher."], "structure": {"cell": {"a": 4.315, "c": 6.086}, "sites": [["Li", "2g", 0, 0.5, 0.2403], ["Ti", "1a", 0, 0, 0], ["Ta", "1c", 0.5, 0.5, 0.5], ["Ir", "2g", 0, 0.5, 0.7468], ["Ga", "1b", 0.5, 0.5, 0], ["Ga", "1d", 0, 0, 0.5]], "relaxed_in": "r²SCAN", "starting_structure": "a calculated one from the Open Quantum Materials Database"}, "values": {"unscreened_plasma_energy_of_free_electrons_eV": 2.99, "polarisation_of_plasmon_and_onset": "none, as they are those of the mean ε", "lowest_plasmon_eV": 0.84, "interband_onset_eV": null, "width_of_clear_window_above_plasmon_eV": 0.0, "reflectance_percent": {"450 nm": 57, "550 nm": 53, "633 nm": 50, "650 nm": 48}, "permittivity_at_633_nm": {"ε1": 29, "ε2": 13}, "interband_ε2": {"0.5 eV": 10, "0.75 eV": 3.0, "1 eV": 0.92, "1.25 eV": 0.69, "1.5 eV": 1.5, "2 eV": 15, "3 eV": 19, "5 eV": 17}, "colour_CIELAB": {"L*": 78, "a*": -1, "b*": -3, "C*": 3}, "sunlight_absorbed_by_an_opaque_piece_percent": 55, "daylight_through_a_10_nm_film_percent": 16, "width_of_hyperbolic_range_eV": 0.0, "absorption_of_a_small_sphere_in_water_um2_per_um3": {"400 to 700 nm": 7.4, "700 to 1350 nm": 0.97}, "mean_interband_ε2_from_800_to_2500_nm": 2.3}, "ground_state": {"method": "r²SCAN", "program": "dft", "energy_above_hull_meV_per_atom": 0, "magnetic_order": "none"}, "notes_on_the_results": {"notes": ["The free electrons' plasma energy is 2.99 eV (3.0 across c and 2.9 along c). With the transitions between bands, the lowest plasmon lies at 0.84 eV, where the mean ε₁ rises through zero and ε₂, with the free electrons' part, is 3.4. With such a loss a zero counts only if its width is under a fifth of its energy, and this one's width is 0.14 eV, which depends on the assumed damping. By axis, the lowest plasmons are: 0.84 eV across c and 0.83 eV along c.", "Up to 8 eV, the mean ε₂ of the transitions between bands has local peaks of 29 at 2.7 eV and 21 at 4.6 eV. It is already over 1 at 0.3 eV, the lowest energy that is looked at, so no onset is given. But it falls under 1 higher up. Counting only energies below 5 eV, it stays there longest from 0.99 eV, and that stretch ends at 1.40 eV. It is over 1 at the plasmon, so no clear window, in which it would stay under 1, opens there.", "Between 0.5 and 5 eV, a small sphere of it in water absorbs with its most prominent peak at 0.79 eV, where its cross-section for each volume is 19 μm² per μm³ and ε is −2.8 + 4.1i for the polarisation that absorbs most. By 5 eV that cross-section has risen further, to 32. The sphere's plasmon needs ε₁ near −3.5 and a small ε₂.", "From 4.75 eV to 4.99 eV, ε₁ is negative for one polarisation and positive for another. But to count as hyperbolic it has to be larger in size than ε₂ in both, and no such range is 0.05 eV wide. Within that stretch it comes nearest at 4.83 eV, where ε is 1.5 + 18i across c and −1.5 + 18i along c."]}, "run_times": {"this_property": ["r²SCAN single point with independent-particle optics (8 atoms, 490 k-points, 245-point k-mesh for the optics, 102 bands, k·p interpolation between the k-points): 22 s on 4 vCPUs (AMD EPYC)."]}}